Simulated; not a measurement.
{"title": "Hydrogen abstraction by a radical, on α-cristobalite SiO₂(101) with 4.9 single silanols per nm²: first AlMe₂(OiPr) monomer binds at O–H and loses Me as CH₄; and in this step the radical NH₂ takes a hydrogen from the grafted group's Me", "sort": "hydrogen abstraction by a radical", "process": "Steps of this sort occur in a plasma's half-cycle of atomic layer deposition. These molecules and this surface are one of many combinations that were calculated for comparison, and need not be a working process.", "equation": "O–AlMe(OiPr)* + NH₂ → O–Al(OiPr)(CH₂)* + NH₃", "notation": "A star marks what is bound to the surface. The atoms before a grafted atom count the surface's hydrogens that its ligands have taken, and it may be bonded to more. Me is methyl and OiPr is isopropoxo.", "surface": "α-cristobalite SiO₂(101) with 4.9 single silanols per nm², carrying the product of O–H* + AlMe₂(OiPr) → O–AlMe(OiPr)* + CH₄. Its Al atom is bonded to one O and one OH of the face's own", "molecules": ["AlMe₂(OiPr), isopropoxodimethylaluminium (DMAI)", "NH₂, amino radical"], "series": [{"series": "on several surfaces: first AlMe₂(OiPr) monomer binds at X–H and loses Me as CH₄; and in this step the radical NH₂ takes a hydrogen from the grafted group's Me", "what_changes": "the surface", "here": "α-cristobalite SiO₂(101) with 4.9 single silanols per nm²"}, {"series": "on α-cristobalite SiO₂(101) with 4.9 single silanols per nm²: first a precursor of Al binds at O–H and loses Me as CH₄; and in this step the radical NH₂ takes a hydrogen from the grafted group's Me", "what_changes": "the rest of the precursor", "here": "AlMe₂(OiPr) monomer"}, {"series": "on α-cristobalite SiO₂(101) with 4.9 single silanols per nm²: first AlMe₂(OiPr) monomer binds at O–H and loses Me as CH₄; and in this step the radical NH₂ takes a hydrogen from the grafted group's L", "what_changes": "which ligand L reacts", "here": "Me"}, {"series": "on α-cristobalite SiO₂(101) with 4.9 single silanols per nm²: first AlMe₂(OiPr) monomer binds at O–H and loses Me as CH₄; and in this step the radical R takes a hydrogen from the grafted group's Me", "what_changes": "the radical R", "here": "NH₂"}], "method": {"slab": "The slab was cut from the bulk crystal, with two sheets of tetrahedra. Its lowest layers are held at the bulk's places, and their cut bonds are capped with H. Its top was annealed with the learned potential PET-MAD-S 1.6, and r²SCAN+rVV10 then chose among several forms. The cell has r²SCAN+rVV10's own lattice constants. For this record DFT relaxed all but the 40 held atoms of the slab's 127 (AlSi₃₂C₄H₂₅O₆₅), in a periodic cell of 12.86 by 12.86 Å at 99° (1.63 nm²) that is 25 Å high. Any DFT that went into making the slab beforehand, as for its lattice constants, was done in our DFT code, another plane-wave PAW code.", "dft": "Plane-wave PAW DFT in VASP 6.6.1, with a cutoff of 500 eV, the Γ point alone, Gaussian smearing of 0.01 eV and a dipole correction. Each gas is one molecule in a box, at the same cutoff. The PAW datasets are VASP's Al, C_GW_new, H_GW, N_GW_new, O_GW_new and Si, whose projectors are applied in real space on slabs. Structures were converged on r²SCAN+rVV10's own forces, to 0.03 eV/Å unless a doubt says otherwise, by our optimiser, in which a learned potential only chooses the next point. Each energy is then a single point from a fresh start, with its total moment held at a whole number. Where a closed shell on a slab had orbitals that polarise easily, or a narrow gap, a start with opposed moments was tried too, and a triplet if that won, if the gap was narrow or, in r²SCAN+rVV10, if one atom had filled and empty levels close together. A molecule with a small gap was tried at other total moments. Other methods began from r²SCAN+rVV10's moments, and on a slab kept an open shell's total. The lowest state is given, and that search can miss a lower one. The values in HSE06-D3(BJ), rev-vdW-DF2 and RPBE are such single points on r²SCAN+rVV10's structures, and not those methods' own minima or saddles. RPBE has no dispersion term, so can put a state that dispersion binds, as it does a large adsorbed molecule, far too high. The values on a finer k-mesh are single points on the same structures. Short launches in RPBE start each run, seed its spins, and print the charges of r²SCAN+rVV10's orbitals, which they then hold still. Their energies and forces, of which VASP can warn, aren't used.", "search": "The radical was set down by rule at the 2 most open sites, and the path was sought in DFT from there, with no wider search. Each saddle has a negative curvature in DFT, and was followed down on both sides. Another path, or another reaction altogether, may exist.", "zero_point_terms": "They are harmonic, from the vibrations of 8 atoms at and around the reacting bonds, with all the others held. Each is for r²SCAN+rVV10's own states, and needn't suit a method whose value is between others. DFT's are from central differences of 0.03 Å, which soften the turning of an X–H, so that a free H₂'s or HF's reads up to about 200i cm⁻¹. "}, "known_errors": ["This sort of step hasn't been checked against measurements. Where 17 of our saddles' energies from the gas were set against experiments, mostly for small molecules on silicon and metals, r²SCAN+rVV10 was off by 0.38 eV on average (70% of their mean size), and too low in 16. On the same structures the error was 0.30 eV (55%) in rev-vdW-DF2, 0.28 eV (51%) in RPBE. These checks, and any counts of repeated searches, are from calculations in our DFT code, another code. On our DFT code's structures for 81 cases, VASP's barriers and energies differed from that code's by a mean 0.016 eV in r²SCAN+rVV10 (1.4% of their mean size), by 0.009 eV or less in HSE06-D3(BJ) and RPBE (under 1%), and by 0.031 eV in rev-vdW-DF2 (3%). In the 38 quickest of 64 cases that were repeated whole, r²SCAN+rVV10's values differed by a median 0.013 eV (1%). But three of those searches ended with another path or site, and had values up to fourfold, or 1.5 eV, apart.", "In our DFT code, a finer k-mesh moved barriers and reaction energies by under 0.01 eV on average (under 1%), and by 0.17 eV at most.", "Energies are electronic ones, extrapolated to no smearing, with no zero-point, thermal or entropy terms and no spin–orbit coupling. They hold for this slab and coverage, and the slab's size wasn't varied for this case."], "doubts": ["Some of these results are doubtful; see the notes after them."], "reacting_bonds": {"site_and_mechanism": "from a CH₃ bonded to one Al", "bonds_to_form": ["N128–H114"], "bonds_to_break": ["C113–H114"]}, "outcome": "One saddle was found on the path.", "values": [{"quantity": "barrier", "definition": "The energy of the saddle less that of the adsorbed complex. The path itself starts 0.74 eV above the latter, and no barrier between those two was calculated.", "eV": null}, {"quantity": "saddle's energy from the gas", "definition": "The energy of the saddle less that of the reactants apart. It's negative where the saddle lies below the gas's level.", "eV": {"r²SCAN+rVV10": 0.12, "HSE06-D3(BJ)": 0.19, "rev-vdW-DF2": -0.01, "RPBE": 0.2, "r²SCAN+rVV10 on a finer k-mesh": 0.12}, "agreement": "The slab's 3 methods with dispersion lie on both sides of zero, and span 0.20 eV, or 167% of r²SCAN+rVV10's value. RPBE, without dispersion, has the same sign as r²SCAN+rVV10.", "zero_point_term_to_add_eV": {"r²SCAN+rVV10": -0.03}}, {"quantity": "reverse barrier", "definition": "The energy of the saddle less that of the path's end.", "eV": {"r²SCAN+rVV10": 1.18, "HSE06-D3(BJ)": 1.22, "rev-vdW-DF2": 1.05, "RPBE": 0.88, "r²SCAN+rVV10 on a finer k-mesh": 1.18}, "agreement": "The slab's 3 methods with dispersion span 0.17 eV, or 14% of r²SCAN+rVV10's value.", "zero_point_term_to_add_eV": {"r²SCAN+rVV10": -0.18}}, {"quantity": "adsorption energy", "definition": "The energy of the adsorbed complex less that of the reactants apart. It's negative where the gas binds, before it reacts. Only places near the reacting sites were searched.", "eV": {"r²SCAN+rVV10": -0.82, "HSE06-D3(BJ)": -0.75, "rev-vdW-DF2": -0.77, "RPBE": -0.39, "r²SCAN+rVV10 on a finer k-mesh": -0.82}, "agreement": "The slab's 3 methods with dispersion agree on the sign, and span 0.07 eV, or 9% of r²SCAN+rVV10's value. RPBE, without dispersion, has the same sign as r²SCAN+rVV10.", "zero_point_term_to_add_eV": {"r²SCAN+rVV10": 0.13}}, {"quantity": "reaction energy", "definition": "The energy of the products apart less that of the reactants apart. It's negative where the step releases energy. The surface after was relaxed from this path's end, and may not be in its lowest form.", "eV": {"r²SCAN+rVV10": -0.35, "HSE06-D3(BJ)": -0.34, "rev-vdW-DF2": -0.37, "RPBE": -0.35, "r²SCAN+rVV10 on a finer k-mesh": -0.35}, "agreement": "The slab's 3 methods with dispersion agree on the sign, and span 0.03 eV, or 9% of r²SCAN+rVV10's value. RPBE, without dispersion, has the same sign as r²SCAN+rVV10.", "zero_point_term_to_add_eV": {"r²SCAN+rVV10": 0.06}}, {"quantity": "reaction energy before anything leaves", "definition": "The energy of the path's end less that of the reactants apart.", "eV": {"r²SCAN+rVV10": -1.06, "HSE06-D3(BJ)": -1.03, "rev-vdW-DF2": -1.06, "RPBE": -0.68, "r²SCAN+rVV10 on a finer k-mesh": -1.06}, "agreement": "The slab's 3 methods with dispersion agree on the sign, and span 0.03 eV, or 3% of r²SCAN+rVV10's value. RPBE, without dispersion, has the same sign as r²SCAN+rVV10.", "zero_point_term_to_add_eV": {"r²SCAN+rVV10": 0.15}}, {"quantity": "desorption energy of what leaves", "definition": "The energy of the products apart less that of the path's end. It includes the surface's relaxation afterwards, and no barrier to it was searched for.", "eV": {"r²SCAN+rVV10": 0.71, "HSE06-D3(BJ)": 0.69, "rev-vdW-DF2": 0.68, "RPBE": 0.33, "r²SCAN+rVV10 on a finer k-mesh": 0.71}, "agreement": "The slab's 3 methods with dispersion agree on the sign, and span 0.03 eV, or 4% of r²SCAN+rVV10's value. RPBE, without dispersion, has the same sign as r²SCAN+rVV10.", "zero_point_term_to_add_eV": {"r²SCAN+rVV10": -0.09}}], "rate_constants": {"about": "log₁₀ of rates in s⁻¹ over one saddle at one site, by harmonic transition-state theory. Each takes its method's energies, and r²SCAN+rVV10's quantum vibrations of the atoms that the zero-point terms cover, with those under 50 cm⁻¹ raised to that. The spread is that of the methods with dispersion. It isn't the whole error, since tunnelling, other paths, anharmonic motion and the other atoms' entropy are left out. None is given where a barrier is too low for the theory, or from a molecule that the method binds by under 3kT. They haven't been checked against measurements, and aren't rates of growth or etching.", "tables": [{"of": "From the gas over the saddle. It's for a free site and an ideal gas at 1 Torr, and holds while adsorbed molecules mostly desorb again. None is given where they would mostly fill the site.", "rates": [{"celsius": 100, "log10_per_second": {"r²SCAN+rVV10": 1.9, "HSE06-D3(BJ)": 1.0, "rev-vdW-DF2": 3.7, "RPBE": 0.9}, "spread_in_decades": 2.7}, {"celsius": 200, "log10_per_second": {"r²SCAN+rVV10": 2.2, "HSE06-D3(BJ)": 1.5, "rev-vdW-DF2": 3.6, "RPBE": 1.4}, "spread_in_decades": 2.1}, {"celsius": 300, "log10_per_second": {"r²SCAN+rVV10": 2.4, "HSE06-D3(BJ)": 1.8, "rev-vdW-DF2": 3.6, "RPBE": 1.8}, "spread_in_decades": 1.8}, {"celsius": 400, "log10_per_second": {"r²SCAN+rVV10": 2.6, "HSE06-D3(BJ)": 2.1, "rev-vdW-DF2": 3.6, "RPBE": 2.1}, "spread_in_decades": 1.5}]}, {"of": "Backwards from the path's end over the saddle. The molecule can desorb instead, so this doesn't rank gases by how readily they react.", "rates": [{"celsius": 100, "log10_per_second": {"r²SCAN+rVV10": -0.8, "HSE06-D3(BJ)": -1.4, "rev-vdW-DF2": 1.0, "RPBE": 3.2}, "spread_in_decades": 2.4}, {"celsius": 200, "log10_per_second": {"r²SCAN+rVV10": 2.0, "HSE06-D3(BJ)": 1.6, "rev-vdW-DF2": 3.5, "RPBE": 5.2}, "spread_in_decades": 1.9}, {"celsius": 300, "log10_per_second": {"r²SCAN+rVV10": 3.9, "HSE06-D3(BJ)": 3.6, "rev-vdW-DF2": 5.1, "RPBE": 6.6}, "spread_in_decades": 1.5}, {"celsius": 400, "log10_per_second": {"r²SCAN+rVV10": 5.3, "HSE06-D3(BJ)": 5.0, "rev-vdW-DF2": 6.3, "RPBE": 7.5}, "spread_in_decades": 1.3}]}]}, "notes": ["A separate search over sites and conformers found no product of this equation alone that lies more than 0.05 eV below this path's.", "The adsorbed complex was relaxed from one that another case's search had found.", "HSE06-D3(BJ)'s exact exchange is on VASP's coarser grid (PRECFOCK = Fast). "], "states": {"about": "All of these are r²SCAN+rVV10's, unless a key names another method. An atom's number is its place in the cell, and a bonded neighbour is any atom within about 1.3 times the sum of the covalent radii, which at a saddle can be a mere contact. Energies count from the surface before the step, with any arriving gas far away. An imaginary wavenumber is from DFT's curvature along a direction that the optimiser's model gave, so its size is roughly a lower limit. Stiff vibrations are the harmonic ones above 1300 cm⁻¹, of the atoms around the reacting bonds alone. An atom's moment is that within its Voronoi cell. A slab's gap and edges are those of the whole thin slab at its k-points, surface states and underside included, so they aren't the material's own. Where a molecule has no bound empty level, its LUMO is a state of its box. The dipole is the whole cell's, and is positive where its positive end is on top. Bader's charges are from VASP's smooth valence density, in basins that critic2 found, and in tests lay up to 0.23 e from those of our DFT code (about 6% of Si's, and 10% of H's). ", "in_order": [{"state": "the surface before the step", "is": "a minimum", "lengths_Å": {"C113–H114": 1.1}, "stiff_vibrations_per_cm": [1440, 1446, 3002, 3075, 3083], "bonded_neighbours_Å": {"C113": "H114 1.10, H115 1.10, H116 1.10, Al112 1.94", "H114": "C113 1.10"}, "bader_charges_e": {"C113": -0.66, "H114": -0.02}, "gap_eV": {"r²SCAN+rVV10": 5.28, "HSE06-D3(BJ)": 6.22}, "band_edges_from_the_vacuum_eV": {"r²SCAN+rVV10": {"highest_filled": -6.75, "lowest_empty": -1.47}, "HSE06-D3(BJ)": {"highest_filled": -7.5, "lowest_empty": -1.28}}, "dipole_e_Å": 0.03}, {"state": "the arriving gas", "is": "a molecule of NH₂", "stiff_vibrations_per_cm": [1527, 3339, 3430], "bonded_neighbours_Å": {"N128": "H129 1.03, H130 1.03"}, "bader_charges_e": {"N128": -0.76}, "moments_muB": {"molecule": 1.0, "N128": 0.86}, "homo_lumo_gap_eV": {"r²SCAN+rVV10": 3.94, "HSE06-D3(BJ)": 5.16}}, {"state": "the adsorbed complex", "is": "a minimum off the path, the lowest that was found with the gas whole, which may lie at another site", "energy_eV": -0.82, "lengths_Å": {"N128–H102": 1.45, "H129–O107": 2.13}, "stiff_vibrations_per_cm": [1445, 1451, 1523, 2994, 3067, 3075, 3377, 3495], "bonded_neighbours_Å": {"H102": "O105 1.08", "O107": "H110 0.96, Si83 1.64", "N128": "H130 1.02, H129 1.02", "H129": "N128 1.02"}, "bader_charges_e": {"H102": 0.65, "O107": -1.46, "N128": -0.89, "H129": 0.5, "sum over the atoms from the gas": 0.09}, "moments_muB": {"cell": 1.0, "N128": 0.84}, "gap_eV": {"r²SCAN+rVV10": 1.44, "HSE06-D3(BJ)": 2.64}, "dipole_e_Å": 0.3}, {"state": "the path's start", "is": "a minimum", "energy_eV": -0.08, "lengths_Å": {"N128–H114": 2.71, "C113–H114": 1.1}}, {"state": "the saddle", "is": "a saddle", "energy_eV": 0.12, "lengths_Å": {"N128–H114": 1.36, "C113–H114": 1.26}, "angles_deg": {"C113–H114–N128": 166}, "imaginary_wavenumber_per_cm": 1192, "stiff_vibrations_per_cm": [1369, 1402, 1539, 3050, 3118, 3368, 3458], "bonded_neighbours_Å": {"C113": "H116 1.09, H115 1.09, H114 1.26, Al112 1.94", "H114": "C113 1.26", "N128": "H130 1.02, H129 1.03"}, "bader_charges_e": {"C113": -0.75, "H114": 0.23, "N128": -1.0}, "moments_muB": {"cell": 1.0, "N128": 0.5, "C113": 0.28}, "gap_eV": {"r²SCAN+rVV10": 2.29, "HSE06-D3(BJ)": 3.25}, "dipole_e_Å": 0.04}, {"state": "the path's end", "is": "a minimum", "energy_eV": -1.06, "lengths_Å": {"N128–H114": 1.01, "C113–H114": 5.01}, "stiff_vibrations_per_cm": [1379, 1623, 1660, 3081, 3158, 3432, 3532, 3575], "bonded_neighbours_Å": {"C113": "H116 1.09, H115 1.09, Al112 1.93", "H114": "N128 1.01", "N128": "H114 1.01, H129 1.02, H130 1.02"}, "bader_charges_e": {"C113": -0.82, "H114": 0.43, "N128": -1.26}, "moments_muB": {"cell": 1.0, "C113": 0.76}, "gap_eV": {"r²SCAN+rVV10": 3.15, "HSE06-D3(BJ)": 3.88}, "dipole_e_Å": 0.31}, {"state": "the surface after the step", "is": "a minimum", "stiff_vibrations_per_cm": [1380, 3081, 3159], "bonded_neighbours_Å": {"C113": "H116 1.09, H115 1.09, Al112 1.92"}, "bader_charges_e": {"C113": -0.77}, "moments_muB": {"cell": 1.0, "C113": 0.76}, "gap_eV": {"r²SCAN+rVV10": 3.14, "HSE06-D3(BJ)": 3.87}, "band_edges_from_the_vacuum_eV": {"r²SCAN+rVV10": {"highest_filled": -5.84, "lowest_empty": -2.7}, "HSE06-D3(BJ)": {"highest_filled": -6.35, "lowest_empty": -2.47}}, "dipole_e_Å": 0.04}, {"state": "the leaving gas", "is": "a molecule of NH₃", "lengths_Å": {"N128–H114": 1.01}, "stiff_vibrations_per_cm": [1663, 1665, 3450, 3571, 3576], "bonded_neighbours_Å": {"H114": "N128 1.01", "N128": "H130 1.01, H114 1.01, H129 1.01"}, "bader_charges_e": {"H114": 0.39, "N128": -1.22}, "homo_lumo_gap_eV": {"r²SCAN+rVV10": 6.2, "HSE06-D3(BJ)": 6.75}}]}, "structures": {"about": "Positions in Å of the reacting groups and the atoms that hold them, with the vacuum along +z. The slab is periodic in its plane, so two bonded atoms may be printed a cell apart. The minima and saddles are r²SCAN+rVV10's.", "the path's start": "Al112 2.81 11.63 15.01; C113 3.11 10.34 16.43; H114 2.19 10.21 17.02; H115 3.90 10.65 17.13; H116 3.38 9.35 16.04; N128 1.86 11.37 19.44; H129 1.08 10.71 19.49; H130 2.68 10.75 19.54", "the saddle": "Al112 2.81 11.65 15.00; C113 3.06 10.38 16.45; H114 2.34 10.93 17.33; H115 4.03 10.30 16.94; H116 2.65 9.38 16.31; N128 1.61 11.24 18.43; H129 0.82 10.61 18.28; H130 2.16 10.76 19.15", "the path's end": "Al112 2.86 11.58 15.00; C113 3.08 10.30 16.42; H114 -1.28 12.78 16.38; H115 3.70 10.44 17.31; H116 2.57 9.33 16.46; N128 -0.95 13.19 15.51; H129 -0.22 13.86 15.72; H130 -0.50 12.45 14.97"}, "notes_on_the_results": {"doubts": ["The path's start lies 0.74 eV above the adsorbed complex. No path up to it was converged, so a higher saddle may lie there. Or a much easier way may start from that complex.", "Another proposed path, which might be lower, came to nothing in DFT. It reacted in another way first.", "The radical takes a hydrogen bond from a surface OH neither at the path's start nor at its top saddle. "]}, "run_times": ["search for the lowest product with the learned potential PET-MAD and D3(BJ), 2 runs (130 to 132 atoms): 429 to 1,055 s each on 16 vCPUs (AMD EPYC, Intel Xeon).", "first guesses at the step's saddles with the learned potential PET-MAD and D3(BJ) (132 atoms): 555 s on 16 vCPUs (AMD EPYC).", "relaxations with a learned potential, and not DFT (127 atoms): 62 s on one shared H100.", "checks of the proposed structures with the learned potential PET-MAD and D3(BJ) (132 atoms): 58 s on 8 vCPUs (AMD EPYC).", "r²SCAN+rVV10 relaxation in VASP, with the learned potential PET-MAD choosing the steps (112 atoms): 765 s on 16 vCPUs (AMD EPYC).", "r²SCAN+rVV10 single point in VASP, after a rough start in RPBE, 20 runs (112 to 130 atoms): 283 to 1,156 s each on 32 vCPUs (AMD EPYC, Intel Xeon).", "r²SCAN+rVV10 relaxation of a molecule in VASP, with the learned potential PET-MAD choosing the steps, 3 runs (3 to 20 atoms): 91 to 2,907 s each on 8 vCPUs (AMD EPYC, Intel Xeon).", "r²SCAN+rVV10 single point of a molecule in VASP, after a rough start in RPBE, 5 runs (3 to 20 atoms): 41 to 290 s each on 8 vCPUs (AMD EPYC, Intel Xeon).", "r²SCAN+rVV10 relaxation in VASP, with the learned potential PET-MAD choosing the steps, 11 runs (126 to 130 atoms): 372 to 1,883 s each on 32 vCPUs (AMD EPYC, Intel Xeon).", "r²SCAN+rVV10 search for saddles and their ends in VASP, with the learned potential PET-MAD choosing the steps (130 atoms): 25,549 s on 32 vCPUs (AMD EPYC).", "rev-vdW-DF2 single point of a molecule in VASP, after a rough start in RPBE, 2 runs (3 to 4 atoms): 41 to 164 s each on 8 vCPUs (AMD EPYC, Intel Xeon).", "RPBE single point of a molecule in VASP, after a rough start in RPBE, 2 runs (3 to 4 atoms): 15 to 84 s each on 8 vCPUs (AMD EPYC, Intel Xeon).", "HSE06-D3(BJ) single point of a molecule in VASP, after a rough start in RPBE, 2 runs (3 to 4 atoms): 29 to 76 s each on 8 vCPUs (AMD EPYC, Intel Xeon).", "rev-vdW-DF2 single point in VASP, after a rough start in RPBE, 5 runs (126 to 130 atoms): 244 to 497 s each on 16 vCPUs (AMD EPYC, Intel Xeon).", "RPBE single point in VASP, after a rough start in RPBE, 5 runs (126 to 130 atoms): 221 to 472 s each on 16 vCPUs (AMD EPYC, Intel Xeon).", "HSE06-D3(BJ) single point in VASP, after a rough start in RPBE, 5 runs (126 to 130 atoms): 686 to 1,169 s each on 32 vCPUs (AMD EPYC, Intel Xeon).", "r²SCAN+rVV10 force constants by finite differences in VASP, 5 runs (126 to 130 atoms): 3,209 to 9,143 s each on 32 vCPUs (AMD EPYC).", "r²SCAN+rVV10 force constants by finite differences in VASP, 2 runs (3 to 4 atoms): 519 to 2,277 s each on 8 vCPUs (AMD EPYC, Intel Xeon)."]}